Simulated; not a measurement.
{"formula": "MnCu6Al", "space_group": "P-6m2", "property": "electric field gradients and quadrupole couplings", "method": {"name": "r²SCAN", "program": "dft", "known_error": "In our tests on 74 crystals, none a known magnet or with a U, 83 quadrupole couplings lay typically 10% from the measured ones, but small ones can be far off, and in four salts with nearly degenerate d orbitals Fe's Mössbauer splittings were mostly 1.6 to 3 times too large."}, "notes": ["The gradients are for atoms at rest. Vzz is the tensor's principal value of largest size. A coupling is the size of eQVzz/h, for the isotope's tabulated quadrupole moment Q (Stone, IAEA, INDC(NDS)-0833, 2021). A site's number counts its element's sites in the structure's order.", "The remaining notes are on the crystal's structure and ground state.", "r²SCAN can give a metal moments that are too large, or that the real one lacks, and can choose the wrong order."], "caution": "Some of these results are doubtful; see the notes after them.", "structure": {"cell": {"a": 5.165, "c": 4.224}, "sites": [["Mn", "1a", 0, 0, 0], ["Cu", "3j", 0.5015, 0.4985, 0], ["Cu", "3k", 0.8308, 0.1692, 0.5], ["Al", "1d", "1/3", "2/3", 0.5]], "relaxed_in": "r²SCAN", "starting_structure": "a calculated one from the Alexandria database"}, "values": {"sites": {"Mn": {"Vzz_1e21_V_per_m2": 0.6, "asymmetry": 0.74, "isotope": "55Mn", "quadrupole_coupling_size_MHz": 4.81, "highest_NQR_line_MHz": 1.33}, "Cu1": {"Vzz_1e21_V_per_m2": 1.11, "asymmetry": 0.28, "Vzz_axis": "at right angles to c (towards a neighbouring Mn)", "isotope": "63Cu", "quadrupole_coupling_size_MHz": 5.88, "highest_NQR_line_MHz": 2.98}, "Cu2": {"Vzz_1e21_V_per_m2": -1.08, "asymmetry": 0.73, "Vzz_axis": "at right angles to c", "isotope": "63Cu", "quadrupole_coupling_size_MHz": 5.77, "highest_NQR_line_MHz": 3.13}, "Al": {"Vzz_1e21_V_per_m2": 0.16, "asymmetry": 0.8, "isotope": "27Al", "quadrupole_coupling_size_MHz": 0.557, "highest_NQR_line_MHz": 0.152}}}, "ground_state": {"method": "r²SCAN", "program": "dft", "energy_above_hull_meV_per_atom": 25, "magnetic_order": "antiferromagnetic"}, "notes_on_the_results": {"notes": ["At Cu2, a coarser mesh of k-points changes the gradient by 8%.", "By Löwdin's projections, Cu1's d orbitals hold 9.76 electrons, and dxy + dx²−y² − (dxz + dyz)/2 − dz² is +0.01, with z along the axis of Vzz; Cu2's d orbitals hold 9.76 electrons, and dxy + dx²−y² − (dxz + dyz)/2 − dz² is −0.01, with z along the axis of Vzz. These counts move charge from anions to cations, so they compare only between sites with like neighbours, and to about 0.03 electron. A positive imbalance makes Vzz more positive, but uneven p orbitals, which aren't counted, often outweigh it.", "At Mn and Al, a coarser mesh of k-points may change the gradient by up to a quarter, or by 0.04 × 10²¹ V/m² where it is small.", "The gradients are those of the magnetic state, whose order, uneven filling of the orbitals or slight distortion can give a site a gradient or an asymmetry that the structure's symmetry forbids. Where it makes a site's atoms differ, the largest is given. Vzz runs from +0.94 to +1.11 at Cu1. An NQR line leaves out the hyperfine field of that order, which would split it.", "The remaining notes are on the crystal's structure and ground state.", "A non-collinear magnetic order, of which none was calculated, is likely to be lower.", "In its magnetic order, a distortion strains the crystal by up to 0.4% and shifts atoms by up to 0.02 Å, which is averaged out in the structure that is given."]}, "run_times": {"this_property": ["r²SCAN single point with electric field gradients, 2 runs (16 atoms, spin-polarised): 50 s (500 k-points) and 1.7 min (1,215 k-points) on 16 vCPUs (AMD EPYC).", "r²SCAN single point (16 atoms, 500 k-points, spin-polarised): 67 s on 16 vCPUs (AMD EPYC).", "Together these used 59 vCPU-minutes."]}}